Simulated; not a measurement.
{"formula": "MgTiN2", "space_group": "I4_1/amd", "property": "surface energy and band edges", "of": {"face": "(1 0 0)", "termination": "MgTiN2, with MgTiN2 at 2.12 Å beneath it as cut"}, "method": {"name": "r²SCAN on a slab, with HSE06 for the band edges that are marked so", "program": "dft", "known_error": "In our tests on ten faces, ionisation energies were on average 0.4 eV off in HSE06 and 0.8 in r²SCAN, and up to 1.1 and 1.7 too low (MgO), and seven faces' affinities 0.3 and 0.4 eV off on average, and up to 0.9 and 1.2; the surface energy is untested."}, "notes": ["Those differ slightly, which adds to the error of any difference between the runs, and can by itself fail a check.", "The cut breaks 10.9 Mg–N (2.12 Å) and 10.9 Ti–N (2.12 Å) bonds per nm², for the two new faces together.", "The slab is bare and stoichiometric. A learned potential (PET-OMat) chose its cut and starting positions, from which r²SCAN relaxed it, with its middle held. A reconstruction may have been missed."], "caution": "Some of these results are doubtful; see the notes after them.", "structure": {"origin_choice": 2, "cell": {"a": 4.238, "c": 8.628}, "sites": [["Mg", "4a", 0, 0.75, 0.125], ["Ti", "4b", 0, 0.25, 0.375], ["N", "8e", 0, 0.25, 0.1373]], "relaxed_in": "r²SCAN", "starting_structure": "a calculated one from the Alexandria database", "slab": {"atoms": 64, "thickness_A": 17.0, "surface_cell": {"a": 4.24, "b": 8.63, "gamma": 90.0}}}, "values": {"surface_energy_J_per_m2": 1.1, "ionisation_energy_eV": 4.09, "electron_affinity_eV": 3.97, "ionisation_energy_hse06_eV": 4.47, "electron_affinity_hse06_eV": 3.72, "gap_at_face_eV": 0.12, "tensile_surface_stress_averaged_over_directions_N_per_m": 2.9, "outer_atoms_move_out_from_slab_middle_A": {"Ti": -0.14, "N": 0.01, "Mg": 0.07}}, "ground_state": {"method": "r²SCAN", "program": "dft", "energy_above_hull_meV_per_atom": 38, "magnetic_order": "none"}, "notes_on_the_results": {"notes": ["Relaxed in a learned potential, the crystal itself gains a little by distorting, which may have lowered this surface energy by up to 0.05 J/m².", "The remaining notes are on the crystal's structure and ground state.", "The crystal lies 38 meV per atom above another structure of this formula, one from the Materials Project in space group R-3m.", "In r²SCAN, a gap as narrow as this crystal's is often half the real one, or less."]}, "run_times": {"this_property": ["The learned potential PET-OMat, first guess at the structure, which DFT may not use (8 atoms): 8 s on 4 vCPUs (AMD EPYC).", "The learned potential PET-OMat, screening and relaxations of candidate slabs, 3 runs (at most 128 atoms): from 54 s (1 face) to 2.7 min (12 faces) on 16 vCPUs (AMD EPYC), summing to 4.5 min.", "r²SCAN relaxation in a fixed cell, 6 runs (cell with vacuum): from 12 s (24 atoms, 36 k-points, 5 steps) to 32 s (64 atoms, 18 k-points, 7 steps) on 16 vCPUs (AMD EPYC), summing to 2.1 min.", "r²SCAN single point, 5 runs (cell with vacuum): from 9 s (24 atoms, 49 k-points) to 33 s (64 atoms, 28 k-points) on 16 vCPUs (AMD EPYC), summing to 98 s.", "r²SCAN single point, 7 runs: from 8 s (8 atoms, 392 k-points) to 20 s (24 atoms, 49 k-points, cell with vacuum) on 4 vCPUs (AMD EPYC), summing to 86 s.", "r²SCAN single point with band energies, 3 runs (cell with vacuum): from 22 s (40 atoms, 49 k-points, bands at 39 k-points) to 54 s (64 atoms, 28 k-points, bands at 26 k-points) on 16 vCPUs (AMD EPYC), summing to 1.8 min.", "r²SCAN single point with band energies (8 atoms, 245 k-points, bands at 1 k-point): 5 s on 4 vCPUs (AMD EPYC).", "HSE06 single point (8 atoms, 245 k-points): 9 s on 16 vCPUs (AMD EPYC).", "HSE06 single point (8 atoms, 245 k-points): 17 s on 16 vCPUs (AMD EPYC).", "HSE06 single point with band energies (8 atoms, 245 k-points, bands at 3 k-points): 14 s on 16 vCPUs (AMD EPYC).", "HSE06 single point, 3 runs (cell with vacuum): from 29 s (24 atoms, 16 k-points) to 2.2 min (40 atoms, 8 k-points) on 16 vCPUs (AMD EPYC), summing to 3.3 min.", "Together these used 3.8 vCPU-hours.", "These runs were for 3 cuts of its faces together."]}}